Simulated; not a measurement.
{"formula": "Sr3Pd3Ga8", "space_group": "Immm", "property": "optical response and colour of a metal", "method": {"name": "r²SCAN", "program": "dft", "known_error": "In our tests on 21 metals, its reflectance near 633 nm missed the measured one by 4 percentage points in the median, but by 19 to 28 in copper, TiN and AuAl₂, and in an earlier test by 38 in VN."}, "notes": ["The spectrum is that of independent particles, without local fields or spin–orbit coupling. The free electrons' damping isn't calculated, but taken as 0.1 eV. The transitions between bands are smeared by 0.1 eV, and their lifetimes, which would smooth peaks and dips, are left out.", "A reflectance is a flat surface's at normal incidence, and the colour is that of its mirror reflection in daylight. They and ε are means over polarisations. The film is free-standing and has that mean ε, and the sunlight is AM1.5G. The sphere is far smaller than the wavelength, and a value for a range is a mean over photon energy.", "The lowest plasmon is taken as the first energy at which ε₁ rises through zero with an ε₂ under 2, or under 5 if that zero is sharp. The strongest peak of energy loss can lie far higher. Over 8 eV ε₁ often grazes zero, so the plasmon can be many eV wide, and another zero could have counted. Its energy hasn't been tested against measurement."], "values": {"unscreened_plasma_energy_of_free_electrons_eV": 3.54, "least_unscreened_plasma_energy_over_polarisations_eV": 3.27, "polarisation_of_plasmon_and_onset": "along a", "lowest_plasmon_eV": 12.98, "interband_onset_eV": null, "reflectance_percent": {"450 nm": 56, "550 nm": 59, "633 nm": 58, "650 nm": 59}, "permittivity_at_633_nm": {"ε1": -2.2, "ε2": 24}, "interband_ε2": {"0.5 eV": 47, "0.75 eV": 31, "1 eV": 27, "1.25 eV": 30, "1.5 eV": 29, "2 eV": 23, "3 eV": 14, "5 eV": 5.7}, "plasmonic_quality_−ε1/ε2_at_633_nm": 0.09, "colour_CIELAB": {"L*": 81, "a*": -1, "b*": 2, "C*": 2}, "sunlight_absorbed_by_an_opaque_piece_percent": 41, "daylight_through_a_10_nm_film_percent": 20, "width_of_hyperbolic_range_eV": 0.0, "absorption_of_a_small_sphere_in_water_um2_per_um3": {"400 to 700 nm": 15, "700 to 1350 nm": 4.6}, "mean_interband_ε2_from_800_to_2500_nm": 31}, "structure": {"cell": {"a": 4.349, "b": 10.251, "c": 12.667}, "sites": [["Sr", "2a", 0, 0, 0], ["Sr", "4i", 0, 0, 0.3216], ["Pd", "2d", 0.5, 0, 0.5], ["Pd", "4h", 0, 0.2352, 0.5], ["Ga", "8l", 0, 0.2828, 0.1191], ["Ga", "8l", 0, 0.3551, 0.3231]], "relaxed_in": "r²SCAN", "starting_structure": "a calculated one from the Alexandria database"}, "ground_state": {"method": "r²SCAN", "program": "dft", "energy_above_hull_meV_per_atom": 55, "magnetic_order": "none"}, "notes_on_the_results": {"notes": ["The free electrons' plasma energy is 3.54 eV (4.0 along a, 3.3 along b and 3.3 along c). The plasmon is given for light polarised along a, where the crystal conducts best. That polarisation's ε₁ first rises through zero at 0.92 eV, but with an ε₂ of 20 that is too damped to count as a plasmon. The lowest zero that is sharp, or has little loss, is the plasmon at 12.98 eV.", "For light polarised along a, the ε₂ of the transitions between bands is already over 1 at 0.3 eV, the lowest energy that is looked at, so no onset is given. A clear window, in which it stays under 1 just above the plasmon, is looked for only where the plasmon lies under 5 eV.", "At 633 nm, depending on the polarisation, it reflects 60% along a, 56% along b and 58% along c, a contrast of 4 points.", "The absorption of a small sphere of it in water has no strong, clear peak between 0.5 and 5 eV, but rises to 91 μm² per μm³ by 5 eV. The sphere's plasmon needs ε₁ near −3.5 and a small ε₂.", "From 1.61 eV to 1.92 eV, ε₁ is negative for one polarisation and positive for another, and that is the widest of several such stretches. But to count as hyperbolic it has to be larger in size than ε₂ in both, and no such range is 0.05 eV wide. Within that stretch it comes nearest at 1.80 eV, where ε is 5.2 + 32i along a, −3.5 + 23i along b and −4.6 + 28i along c."]}, "run_times": {"this_property": ["r²SCAN single point with independent-particle optics (14 atoms, 288 k-points, 144-point k-mesh for the optics, 207 bands, k·p interpolation between the k-points): 35 s on 16 vCPUs (AMD EPYC)."]}}